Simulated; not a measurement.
{"formula": "Sr2Co2P2N", "space_group": "C2/m", "property": "magnetic moments under pressure", "method": {"name": "r²SCAN, from cells of slightly less and more volume with the shape and atoms relaxed, at 0 K", "program": "dft", "known_error": "In our tests of r²SCAN on three strongly magnetic metals, the net moment's fall with pressure was within 12% of the measured one in two of them, but three times too small in YFe₂, and in 29 crystals whose d ln m/d ln V was 1 or more, another meta-GGA found no magnetic order in half, and typically differed by a factor of two in the rest."}, "notes": ["The remaining notes are on the crystal's structure and ground state.", "r²SCAN can give a metal moments that are too large, or that the real one lacks, and can choose the wrong order.", "r²SCAN puts the magnetic metals Cr, Fe and Co too low in energy beside many of their compounds, so this crystal's energy above the hull may be too high."], "caution": "The crystal's structure or ground state is in some doubt; see the notes after the results.", "values": {"log_moment_slope_with_log_volume": 2.39, "hydrostatic_bulk_modulus_GPa": 74.6}, "structure": {"cell": {"a": 10.977, "b": 3.802, "c": 6.958, "beta": 122.97}, "sites": [["Sr", "4i", 0.4439, 0, 0.6923], ["Co", "4i", 0.1816, 0, 0.0618], ["P", "4i", 0.1949, 0, 0.7535], ["N", "2a", 0, 0, 0]], "relaxed_in": "r²SCAN", "starting_structure": "a calculated one from the Alexandria database"}, "ground_state": {"method": "r²SCAN", "program": "dft", "energy_above_hull_meV_per_atom": 98, "magnetic_order": "antiferromagnetic"}, "notes_on_the_results": {"notes": ["With 2% less and more volume (steps of 0.02 in ln V), and the shape and atoms relaxed, in the same magnetic order, the pressure changes by +1.57 and −1.41 GPa, which is a bulk modulus of 74.6 GPa. Each 1% of volume changes a by 0.25%, b by 0.26% and c by 0.38%, and the angles too.", "The integral of the spin density's size, which is 0.44 μB per atom, changes by −4.89% when squeezed and by +4.67% when stretched, so d ln m/d ln V is 2.39.", "The remaining notes are on the crystal's structure and ground state.", "Against the structure on which the magnetic orders were first compared, the lowest one's relaxation strains the crystal by up to 1.4%."]}, "run_times": {"this_property": ["r²SCAN relaxation in a fixed cell, 7 runs (14 atoms, 432 k-points, spin-polarised): from 35 s (1 step) to 1.9 min (4 steps) on 16 vCPUs, summing to 8.4 min."]}}